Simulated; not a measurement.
{"formula": "Mn3Rh4Zn", "space_group": "Pmmm", "property": "magnetic ground state among collinear orders", "method": {"name": "r²SCAN", "program": "dft", "known_error": "On metals of V to Ni other than oxides and halides in our tests, it told rightly whether a magnet has a net moment or is an antiferromagnet in 82 of 96, made strong magnets' net moments 14% too large on average, and gave moments to 13 of 22 that have no magnetic order. Its competing phases and elements may have used any of our builds. Put on one zero, their energies agreed within 0.13 meV per atom in nine of ten, but about one magnetic run in fifty ended in another state."}, "notes": ["The moments are spins alone, and a site's is that within a sphere whose radius is about 0.4 of its atom's shortest bond.", "A label such as Mn1 counts that element's sites, in the structure's order.", "Plain r²SCAN's moments in the antiferromagnetic metals that we tested were about right where the measured ones are large, but 1 to 2 μB too high where those are about 2 μB or less. Plain r²SCAN also gives moments, small or large, to many metals that have no magnetic order.", "r²SCAN's large moments on Mn made several metals' volumes over 5% too large in our tests."], "caution": "Some of these results are doubtful; see the notes after them.", "values": {"magnetic_order": "antiferromagnetic", "kind_of_order_is_decided_in_this_method": true, "net_moment_μB_per_formula_unit": 0.0, "site_moments_μB": {"Mn1": [3.77, -3.77], "Mn2": [3.77, -3.77], "Rh1": [0.53, -0.53], "Rh3": [0.42, -0.42]}, "list_of_orders": [{"order": "the ground state's order (spins opposed in none of the Mn1–Mn2 pairs at 3.01 Å, none of the Mn1–Mn1 pairs at 3.05 Å, all of the Mn2–Mn2 pairs at 4.21 Å and none at 4.23 Å)", "energy_meV_per_magnetic_atom": -46}, {"order": "spins opposed in half of the Mn1–Mn2 pairs at 3.01 Å, none of the Mn1–Mn1 pairs at 3.05 Å, all of the Mn2–Mn2 pairs at 4.21 Å and none at 4.23 Å", "energy_meV_per_magnetic_atom": -25}, {"order": "spins opposed in half of the Mn1–Mn2 pairs at 3.01 Å, none of the Mn1–Mn1 pairs at 3.05 Å, none of the Mn2–Mn2 pairs at 4.21 Å and all at 4.23 Å", "energy_meV_per_magnetic_atom": -10.7}, {"order": "spins opposed in all of the Mn1–Mn2 pairs at 3.01 Å, none of the Mn1–Mn1 pairs at 3.05 Å, none of the Mn2–Mn2 pairs at 4.21 Å and none at 4.23 Å", "energy_meV_per_magnetic_atom": -0.8}, {"order": "parallel spins", "energy_meV_per_magnetic_atom": 0}]}, "structure": {"cell": {"a": 3.043, "b": 4.236, "c": 8.523}, "sites": [["Mn", "1a", 0, 0, 0], ["Mn", "2r", 0, 0.5, 0.2508], ["Rh", "1f", 0.5, 0.5, 0], ["Rh", "1h", 0.5, 0.5, 0.5], ["Rh", "2s", 0.5, 0, 0.2521], ["Zn", "1c", 0, 0, 0.5]], "relaxed_in": "r²SCAN", "starting_structure": "a calculated one from the Alexandria database"}, "ground_state": {"method": "r²SCAN", "program": "dft", "energy_above_hull_meV_per_atom": 3}, "notes_on_the_results": {"notes": ["By their coarse meshes of k-points, the list's energies can be several meV off.", "Spins are parallel out to 3.04 Å, and opposed in 1/3 of the Mn2–Mn2 pairs at 4.24 Å and in none at 4.28 Å. The spins form (001) layers 2.1 to 4.2 Å apart, three up and three down.", "This is the lowest state found from 18 collinear starts. The list's distances and energies, per Mn, are from rougher runs with fewer k-points, on the structure relaxed from parallel spins. With the two compared states relaxed and with the full k-points, this state lies 47 meV per Mn below parallel spins. The list leaves out further states, from −0.4 up."]}}